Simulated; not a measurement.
{"formula": "Sb2TeSe2", "space_group": "R3m", "property": "point defect", "of": {"defect": "Sn on Sb's site", "site": ["Sb", "3a", 0, 0, 0.2097]}, "method": {"name": "HSE06 supercell at one k-point, with the atoms held where r²SCAN+rVV10 left them after a search in PBEsol, and corrected for its size", "program": "VASP 6.6.1, with our DFT code for the band gap and the permittivities, our DFT code for the step to the valence-band top, and pydefect 0.10.1 for the correction", "known_error": "Twenty donors' levels were 0.13 eV from measured ones on average, but the eight deeper than 0.1 eV were 0.3 off and the worst 1.2. Any check of this hybrid's levels against measurement, here or in the notes, used r²SCAN's step from the supercell's highest filled level to the valence-band top. None was repeated with the hybrid's own step, which is used here. That step is calculated in our DFT code, and is taken to be the same in VASP."}, "notes": ["Only the nearest neighbours are listed, so longer bonds may be left out.", "A shallow level's depth isn't the hybrid's own, since the model takes its mass and permittivity from the study in r²SCAN.", "The remaining notes are on the crystal's structure and ground state.", "The ground state's two gaps alone don't show whether spin–orbit coupling has inverted the bands.", "Without spin–orbit coupling, a narrow gap in r²SCAN+rVV10 of a compound of Sb, Te, Hg or Tl can be too wide as well as too narrow.", "With spin–orbit coupling a gap in r²SCAN+rVV10 is usually too narrow, unless the bands are inverted, so it needn't be nearer the real one than the gap without."], "caution": "The crystal's structure or ground state is in some doubt; see the notes after the results.", "values": {"host_band_gap_eV": 0.64, "stable_charges": [0, -1], "transition_levels": [{"charges": "0/-1", "above_valence_band_eV": 0.0, "below_conduction_band_eV": 0.64, "kind": "shallow acceptor"}]}, "structure": {"cell": {"a": 4.116, "c": 29.679}, "sites": [["Sb", "3a", 0, 0, 0], ["Sb", "3a", 0, 0, 0.2097], ["Te", "3a", 0, 0, 0.3928], ["Se", "3a", 0, 0, 0.6041], ["Se", "3a", 0, 0, 0.8258]], "relaxed_in": "r²SCAN+rVV10", "starting_structure": "a calculated one from the Materials Project"}, "ground_state": {"method": "r²SCAN+rVV10", "program": "our DFT code", "energy_above_hull_meV_per_atom": 9, "magnetic_order": "none"}, "notes_on_the_results": {"notes": ["Charges from +1 to −1 were calculated, in a supercell of 50 atoms whose images lie 10.9 Å apart. There, at one mean-value k-point, away from Γ, VASP relaxed eight defect structures with PBEsol, and then, with r²SCAN+rVV10, the best at each charge that the defect held. A relaxation stops, often at its first step in the second functional, once it is predicted to gain under 4 meV more in the first or 8 meV in the second, and that gain is counted. One that runs out of steps may have up to 50 meV left. The size correction (after Kumagai and Oba) uses a static permittivity of 21 to 189 by axis. Of two sites it is on the one that is lowest at a charge of −1, by 0.13 eV in PBEsol. Its other charges were started only there, and on another site its levels may differ.", "VASP then ran HSE06 on two of the defect's structures and on the perfect cell, with the atoms held. Those are the states that were stable in r²SCAN or might become so, and the hybrid hasn't tested any other charge. The valence-band top is the perfect cell's highest level, moved by HSE06's own step from its k-point to the true top, and the gap of 0.6 eV is HSE06's by our DFT code. These values leave out spin–orbit coupling, which narrows the ground state's gap by 0.33 eV. The step from the perfect cell's highest filled level to the valence-band top is 0.21 eV, by two HSE06 runs in our DFT code on r²SCAN+rVV10's structures: the perfect supercell at its one k-point, and the crystal's own cell on a k-mesh. Having only one k-point shifts that level, usually downwards through the exact exchange, and counting the step from it cancels that error.", "As the Fermi level rises through the gap, the defect's charge goes from 0 to −1. (0/−1) is shallow: no deeper state of its hole was found, and a hydrogen-like model with a calculated band mass of 0.82 free-electron masses binds it by under 0.01 eV. No positive state was found to be stable in the gap.", "Counting from the valence-band top, the study from r²SCAN+rVV10's energies, in the same gap, has (0/−1) shallow, under 0.01 eV from the valence-band top by a hydrogen-like model.", "At a charge of −1, it has 6 Se at 2.90 to 3.04 Å, where Sb had 6 Se at 2.81 to 2.99 Å.", "The remaining notes are on the crystal's structure and ground state.", "Learned potentials relaxed some other structures of this formula and put them higher, and DFT didn't calculate them, so one may still be lower."]}, "run_times": {"this_property": ["Our DFT code, r²SCAN single point, 2 runs (5 atoms): 7 s (100 k-points) and 10 s (338 k-points) on 4 vCPUs (AMD EPYC).", "Our DFT code, r²SCAN single point with band energies, 4 runs (5 atoms): from 7 s (144 k-points, bands at 4 k-points) to 17 s (200 k-points, bands at 104 k-points) on 4 vCPUs (AMD EPYC), summing to 45 s.", "Our DFT code, HSE06 single point with band energies (5 atoms, 121 k-points, bands at 8 k-points): 1.9 min on 16 vCPUs (AMD EPYC).", "Our DFT code, r²SCAN DFPT Γ-point phonons, permittivity and Born charges with their ground state (5 atoms, 338 k-points, 3,267-point k-mesh for the density and further k-points of its own for the field's response): 74 s on 16 vCPUs (AMD EPYC).", "pydefect, finite-size charge corrections, 8 runs: 2 to 3 s each on 4 vCPUs, summing to 19 s.", "Our DFT code, HSE06 single point of the perfect supercell for the step to the valence-band top (50 atoms, 1 k-point): 18 s on 16 vCPUs (Intel Xeon).", "Our DFT code, HSE06 single point with band edges for the step to the valence-band top (5 atoms, 147 k-points): 13 s on 16 vCPUs (Intel Xeon).", "Its runs, timed or not, include those on the perfect crystal, and the semilocal search for the defect's structures."]}}